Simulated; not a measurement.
{"formula": "Ca2SiO4", "space_group": "Pnma", "property": "point defect", "of": {"defect": "O vacancy", "site": ["O", "8d", 0.1623, 0.5555, 0.297]}, "method": {"name": "DD-RSH-CAM supercell at one k-point, with the atoms relaxed from where r²SCAN left them after a search in PBEsol, and corrected for its size, with r²SCAN's changes of energy in a larger supercell of 280 atoms", "program": "VASP 6.6.1, with our DFT code for the band gap and the permittivities, and pydefect 0.10.1 for the correction", "known_error": "Seven anion vacancies' levels were 0.2 eV from measured ones on average; those tests had no larger supercell and no relaxation in the hybrid."}, "notes": ["VASP then relaxed the perfect cell and three of the defect's structures in DD-RSH-CAM, on the same lattice. The perfect cell's atoms moved by up to 0.02 Å, which gained 0.44 eV, and the defect's structures were given the same moves beforehand. The valence-band top is the perfect cell's highest level, moved by r²SCAN's step from its k-point to the true top, and the gap of 8.2 eV is DD-RSH-CAM's by our DFT code. DD-RSH-CAM's share of exact exchange falls from 100% at short range to 35% at long range, which is the inverse of the crystal's electronic permittivity, and is half way between at 0.3 Å.", "Only the nearest neighbours are listed, so longer bonds may be left out. An element's sites are numbered in the order in which the structure lists them.", "In our tests on nine oxides of Zn, Cd or main-group metals, DD-RSH-CAM's gap was always wider than the measured one, by 0.7 eV on average. So this gap may be too wide, and levels may lie nearer one edge or both than is given.", "The remaining notes are on the crystal's structure and ground state.", "The gap in r²SCAN is typically 20 to 30% too narrow, by our tests."], "caution": "Some of these results are doubtful; see the notes after them.", "structure": {"cell": {"a": 11.206, "b": 6.748, "c": 5.075}, "sites": [["Ca", "4a", 0, 0, 0], ["Ca", "4c", 0.2193, 0.25, 0.4903], ["Si", "4c", 0.4036, 0.25, 0.9272], ["O", "4c", 0.0391, 0.25, 0.7028], ["O", "4c", 0.4073, 0.25, 0.2475], ["O", "8d", 0.1623, 0.5555, 0.297]], "relaxed_in": "r²SCAN", "starting_structure": "a measured one from the Crystallography Open Database"}, "values": {"host_band_gap_eV": 8.17, "stable_charges": [2, 0], "further_charges_may_be_stable": true, "transition_levels": [{"charges": "+2/0", "above_valence_band_eV": 5.02, "below_conduction_band_eV": 3.16}]}, "ground_state": {"method": "r²SCAN", "program": "our DFT code", "energy_above_hull_meV_per_atom": 0, "magnetic_order": "none"}, "notes_on_the_results": {"notes": ["Charges from +2 to 0 were calculated, in a supercell of 112 atoms whose images lie 12.2 Å apart. There, at one mean-value k-point, away from Γ, VASP relaxed 16 defect structures with PBEsol, and then, with r²SCAN, the best at each charge that the defect held. A relaxation stops, often at its first step in the second functional, once it is predicted to gain under 4 meV more in the first or 8 meV in the second, and that gain is counted. One that runs out of steps may have up to 50 meV left. The size correction (after Kumagai and Oba) uses a static permittivity of 7.2 to 8.1 by axis. Each of three sites of O had its own search through the charges. The numbers here are for the site O3, on which the defect costs least in r²SCAN, to within 0.1 eV, in mid-gap.", "With r²SCAN, VASP also relaxed the states that are stable or nearly so in a larger supercell, of 280 atoms whose images lie 16.6 Å apart, and corrected them likewise. That changed their energies by 0.00 eV at +2, −0.02 eV at +1 and 0.00 eV at 0. DD-RSH-CAM wasn't run in that cell, and its energies at those charges are given the same changes.", "As the Fermi level rises through the gap, the defect's charge goes from +2 to 0. (+2/0) lies 5.02 eV above the valence-band top and 3.16 eV below the conduction-band bottom. It takes more than one electron at once (negative U), and there the charge +1 lies 0.11 eV higher. No negative state was found to be stable in the gap.", "Counting from the valence-band top, the study from r²SCAN's energies, in HSE06's gap of 5.9 eV, has (+2/+1) at 3.23 eV; (+1/0) at 3.25 eV. That puts (+2/+1) 2.69 eV and (+1/0) 2.68 eV below HSE06's conduction-band bottom.", "At a charge of +2, one O atom nearby moves 1.0 Å towards the site, and then has 2 Si at 1.70 to 1.73 Å and 2 Ca at 2.44 to 2.47 Å. At a charge of 0, its nearest Si (at first 1.63 Å away) moves about 0.1 Å inwards.", "The defect's own relaxation in DD-RSH-CAM gained 0.07 eV at +2, 0.03 eV at +1 and 0.02 eV at 0.", "The following capture's numbers are only for information, and aren't settled, since one of its two states isn't counted as stable. At a charge of 0 the defect can capture a hole from the valence-band top, which frees 4.90 eV. The atoms then move, by 2.2 amu^½ Å in mass-weighted distance, and give 1.51 eV to phonons, so the emission peaks at 3.40 eV. Of that relaxation, 0.39 eV is the correction for the cell's size, mostly for the ions' polarisation beyond it. The motion and its forces are only those within the cell. By the forces that set off that motion, the phonons' mean energy is 74 meV, and so the Huang–Rhys factor is 20. That makes the band 0.79 eV wide at half its height in the cold, and 0.83 eV at 300 K. The two states' parabolas cross 1.9 eV up, which is the classical barrier to capture without light. Any error in DD-RSH-CAM's gap passes into these energies. This capture is at the level (+1/0), 4.90 eV above the valence-band top and 3.27 eV below the conduction-band bottom. That isn't among the levels above, since the state at a charge of +1 misses being stable by 0.11 eV where it comes nearest. In that state, with one unpaired electron and 87% of the atoms' spin on one Si and three O, its nearest Si (at first 1.63 Å away) moves about 0.1 Å outwards.", "No run was made at a negative charge, since the search stops where PBEsol shows no level of the defect's own for more electrons, so such a state isn't ruled out.", "The levels on the other sites are only for information, and are from r²SCAN's energies in the first supercell, counted from HSE06's valence-band top. On O1 it costs 0.48 eV more in mid-gap, and has (+2/+1) at 2.20 eV; (+1/0) at 3.16 eV. On O2 it costs 0.59 eV more in mid-gap, and has (+2/+1) at 1.50 eV; (+1/0) at 2.76 eV. Another site is within 0.1 eV of the cheapest somewhere in the gap, and its donor level may differ from the reported site's by over 0.25 eV, so the real crystal may have both sites' levels."]}, "run_times": {"this_property": ["Our DFT code, r²SCAN DFPT permittivity and Born charges with their ground state (28 atoms, 24 k-points, further k-points of its own for the field's response): 17 s on 16 vCPUs (AMD EPYC).", "Our DFT code, RPA@r²SCAN dielectric matrix at one q-point with its ground state (28 atoms, 2 k-points, 1,601 empty bands, 150 eV screening cutoff): 43 s on 16 vCPUs (AMD EPYC).", "Our DFT code, DD-RSH-CAM single point (28 atoms, 18 k-points): 89 s on 16 vCPUs (AMD EPYC).", "Our DFT code, DD-RSH-CAM's screened stand-in single point with band energies (28 atoms, 18 k-points, bands at 8 k-points): 3.7 min on 16 vCPUs (AMD EPYC).", "Our DFT code, r²SCAN single point (28 atoms, 24 k-points): 14 s on 4 vCPUs (AMD EPYC).", "Our DFT code, HSE06 single point with band energies (28 atoms, 18 k-points, bands at 8 k-points): 2.5 min on 16 vCPUs (AMD EPYC).", "Our DFT code, r²SCAN single point with band energies (28 atoms, 64 k-points, bands at 4 k-points): 24 s on 4 vCPUs (AMD EPYC).", "Our DFT code, r²SCAN DFPT Γ-point phonons, permittivity and Born charges with their ground state (28 atoms, 24 k-points, further k-points of its own for the field's response): 63 s on 16 vCPUs (AMD EPYC).", "pydefect, finite-size charge corrections, 24 runs: 2 to 4 s each on 4 vCPUs, summing to 68 s.", "Its runs, timed or not, include those on the perfect crystal, and the semilocal search for the defect's structures."]}}